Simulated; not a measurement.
{"formula": "LuPtBi", "space_group": "F-43m", "property": "the elastic constants, and the bulk, shear and Young's moduli, in a hybrid", "method": {"name": "small strains in a hybrid, starting from the crystal as relaxed in B3LYP", "program": "dft", "run_in": "B3LYP", "as_run": ["The DFT code strained the relaxed crystal in B3LYP. Its stresses are corrected for a coarse k-mesh by runs of r²SCAN. r²SCAN has next to no gap there, so a second coarse mesh checks that correction. With unscreened exchange a metal's shear constants may be further off."], "in_general": "The crystal is strained slightly along each independent direction, in the hybrid that relaxed it and its own magnetic order. Each cell's atoms are relaxed on a coarse k-mesh, and r²SCAN's change of stress on a fine one corrects for that, except in a magnetic or correlated insulator, or where a strain nearly closes r²SCAN's gap. The moduli are Hill's means at 0 K. The DFT code relaxes the crystal and each strained cell's atoms, and gives the stresses. Our own scripts combine them and fit the constants.", "caveats": ["Those differ slightly, which adds to the error of any difference between the runs, and can by itself fail a check."]}, "caution": "Some of these results are doubtful; see the notes after them.", "structure": {"cell": {"a": 6.724}, "sites": [["Lu", "4a", 0, 0, 0], ["Pt", "4c", 0.25, 0.25, 0.25], ["Bi", "4b", 0.5, 0.5, 0.5]], "relaxed_in": "B3LYP", "starting_structure": "a calculated one from the Materials Project"}, "values": {"bulk_modulus_in_GPa": 91, "shear_modulus_in_GPa": 42, "Young's_modulus_in_GPa": 109}, "notes_on_the_results": {"notes": ["The DFT code strained the relaxed crystal in B3LYP. Its stresses are corrected for a coarse k-mesh by runs of r²SCAN. r²SCAN has next to no gap there, so a second coarse mesh checks that correction. With unscreened exchange a metal's shear constants may be further off.", "Elastic constants in GPa (atoms relaxed under strains of about 2%): C₁₁ = 142, C₁₂ = 65.0, C₄₄ = 44.7.", "A polycrystal, by Hill's mean: bulk modulus 90.5 GPa, shear modulus 42.0 GPa, Young's modulus 109 GPa, Poisson's ratio 0.30.", "With 512 k-points on the coarse mesh in place of 343, the bulk and shear moduli are 90.5 and 41.9 GPa, and single strains' stiffnesses move by up to 1%.", "Held at B3LYP's lattice and not its own, and with its atoms relaxed, r²SCAN gives a bulk modulus of 83.1 GPa and a shear modulus of 41.2 GPa."], "on_the_method": {"caveats": ["With 512 k-points on the coarse mesh in place of 343, the bulk and shear moduli are 90.5 and 41.9 GPa, and single strains' stiffnesses move by up to 1%."]}}, "run_times": {"this_calculation": ["r²SCAN relaxation in a fixed cell for the elastic constants (3 atoms, 16×16×16 k-mesh, 1 step): 22 s on 4 vCPUs (AMD EPYC).", "r²SCAN relaxation in a fixed cell for the elastic constants, 2 runs (3 atoms, 16×16×16 k-mesh, 4 steps): 77 s to 1.9 min each on 16 vCPUs.", "B3LYP relaxation in a fixed cell for the elastic constants, 2 runs (3 atoms, 7×7×7 k-mesh, 3 steps): 2.0 to 5.4 min each on 16 vCPUs.", "r²SCAN single point for the elastic constants, 4 runs (3 atoms): from 8 s (7×7×7 k-mesh) to 10 s (8×8×8 k-mesh) on 4 vCPUs (AMD EPYC), summing to 35 s.", "r²SCAN single point for the elastic constants, 2 runs (3 atoms, 16×16×16 k-mesh): 48 to 53 s each on 4 vCPUs (AMD EPYC).", "B3LYP single point for the elastic constants, 2 runs (3 atoms, 8×8×8 k-mesh): 42 to 45 s each on 16 vCPUs (AMD EPYC).", "Together these used 3.4 vCPU-hours."]}}